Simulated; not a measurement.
{"formula": "Ni3RuSi2", "space_group": "Pmc2_1", "property": "optical response and colour of a metal", "method": {"name": "r²SCAN", "program": "dft", "known_error": "In our tests on 21 metals, its reflectance near 633 nm missed the measured one by 4 percentage points in the median, but by 19 to 28 in copper, TiN and AuAl₂, and in an earlier test by 38 in VN."}, "notes": ["The spectrum is that of independent particles, without local fields or spin–orbit coupling. The free electrons' damping isn't calculated, but taken as 0.1 eV. The transitions between bands are smeared by 0.1 eV, and their lifetimes, which would smooth peaks and dips, are left out.", "A reflectance is a flat surface's at normal incidence, and the colour is that of its mirror reflection in daylight. They and ε are means over polarisations. The film is free-standing and has that mean ε, and the sunlight is AM1.5G. The sphere is far smaller than the wavelength, and a value for a range is a mean over photon energy.", "The lowest plasmon is taken as the first energy at which ε₁ rises through zero with an ε₂ under 2, or under 5 if that zero is sharp. The strongest peak of energy loss can lie far higher. Over 8 eV ε₁ often grazes zero, so the plasmon can be many eV wide, and another zero could have counted. Its energy hasn't been tested against measurement."], "values": {"unscreened_plasma_energy_of_free_electrons_eV": 1.76, "least_unscreened_plasma_energy_over_polarisations_eV": 1.68, "polarisation_of_plasmon_and_onset": "none, as they are those of the mean ε", "lowest_plasmon_eV": 21.84, "interband_onset_eV": null, "reflectance_percent": {"450 nm": 47, "550 nm": 49, "633 nm": 51, "650 nm": 52}, "permittivity_at_633_nm": {"ε1": 3.7, "ε2": 20}, "interband_ε2": {"0.5 eV": 63, "0.75 eV": 52, "1 eV": 35, "1.25 eV": 27, "1.5 eV": 24, "2 eV": 20, "3 eV": 15, "5 eV": 8.4}, "colour_CIELAB": {"L*": 76, "a*": 0, "b*": 3, "C*": 3}, "sunlight_absorbed_by_an_opaque_piece_percent": 46, "daylight_through_a_10_nm_film_percent": 24, "width_of_hyperbolic_range_eV": 0.0, "absorption_of_a_small_sphere_in_water_um2_per_um3": {"400 to 700 nm": 14, "700 to 1350 nm": 4.8}, "mean_interband_ε2_from_800_to_2500_nm": 39}, "structure": {"cell": {"a": 3.601, "b": 6.882, "c": 5.538}, "sites": [["Ni", "2a", 0, 0.0732, 0], ["Ni", "2a", 0, 0.3024, 0.3926], ["Ni", "2b", 0.5, 0.1849, 0.6869], ["Ru", "2b", 0.5, 0.4332, 0.0719], ["Si", "2a", 0, 0.374, 0.7901], ["Si", "2b", 0.5, 0.124, 0.2836]], "relaxed_in": "r²SCAN", "starting_structure": "a calculated one from the Alexandria database"}, "ground_state": {"method": "r²SCAN", "program": "dft", "energy_above_hull_meV_per_atom": 0, "magnetic_order": "none"}, "notes_on_the_results": {"notes": ["The free electrons' plasma energy is 1.76 eV (1.8 along a, 1.7 along b and 1.7 along c). The mean ε₁ first rises through zero at 0.15 eV, but with an ε₂ of 123 that is too damped to count as a plasmon. The lowest zero that is sharp, or has little loss, is the plasmon at 21.84 eV.", "The mean ε₂ of the transitions between bands is already over 1 at 0.3 eV, the lowest energy that is looked at, so no onset is given. A clear window, in which it stays under 1 just above the plasmon, is looked for only where the plasmon lies under 5 eV.", "At 633 nm, depending on the polarisation, it reflects 50% along a, 54% along b and 50% along c, a contrast of 4 points.", "The absorption of a small sphere of it in water has no strong, clear peak between 0.5 and 5 eV, but rises to 45 μm² per μm³ by 5 eV. The sphere's plasmon needs ε₁ near −3.5 and a small ε₂.", "From 6.54 eV to 7.85 eV, ε₁ is negative for one polarisation and positive for another, and that is the widest of several such stretches. But to count as hyperbolic it has to be larger in size than ε₂ in both, and no such range is 0.05 eV wide. Within that stretch it comes nearest at 7.00 eV, where ε is 0.40 + 7.3i along a, −0.72 + 7.6i along b and 0.86 + 8.9i along c."]}, "run_times": {"this_property": ["r²SCAN single point with independent-particle optics (12 atoms, 432 k-points, 216-point k-mesh for the optics, 165 bands, k·p interpolation between the k-points): 3.4 min on 4 vCPUs (AMD EPYC)."]}}